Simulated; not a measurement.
{"step": "HCOOH* → CHOH* + O*", "covered_by": "(EtCp)*, 3 in the cell, or 1.9 a nm²", "abbreviations": {"EtCp": "ethylcyclopentadienyl, C7H9"}, "face": "Rh(111)", "about": "Part of a network of reactions for the thermal atomic layer deposition of Rh on itself. The slab was cut from the crystal at rev-vdW-DF2's lattice (a = 3.811 Å), and is 6.6 Å thick, with its lowest 50% of atoms held. In rev-vdW-DF2's tests of this slab with Cl, CO and an adatom, a finer k-mesh than the energies' moved an energy of adsorption by up to 0.01 eV (0.6%), a wider cell (where the site was the same) by 0.04 eV (2.1%), and more held layers by 0.06 eV (3.0%), where the percentages are of those energies' mean size. The clean slab has no moment in rev-vdW-DF2, but r²SCAN+rVV10 has a magnetic state that is 3 meV an atom lower, which isn't used.", "method": "Plane-wave PAW DFT in our DFT code. rev-vdW-DF2 made the structures and vibrations, from starts that learned potentials proposed, and r²SCAN+rVV10, optB88-vdW and RPBE are single points on those structures. optB88-vdW is close kin to rev-vdW-DF2, so their agreement shows little. RPBE has no dispersion, so it binds large fragments too weakly, to the slab and to each other. A star marks what is adsorbed. Energies are electronic, with no zero-point energy unless they say so. PET-MAD ran with D3 dispersion. The slab is Rh100, with its lowest 50 atoms held, in a cell of 1.57 nm² by 25 Å, with a dipole correction. Its k-mesh is 2×2 shifted for structures and 3×3 for energies, which are extrapolated from a Gaussian smearing of 0.2 eV. Each energy had a search for lower electronic states. rev-vdW-DF2's also tested for a magnet, and the other methods have spin only where it found one. In a bond or a structure the slab's atoms are marked (s) and the layer's (l), and z is from the slab's highest atom under the layer alone. Atoms count as bonded within 1.22 times the sum of their covalent radii plus 0.1 Å, and hollows of different stacking aren't told apart. Wavenumbers are with the slab held still, so by the reduced mass the stretch of a bond to one of its atoms is too low, by up to about half where that atom is much the lighter. The layer is held still too, so the stretch of a heavy atom's bond to one of its light atoms can be several times too low. The layer's copies are spectators, and whatever the equation names is added to them. Every structure has that same count, which stay whole on the slab but are arranged anew, and its energy is taken against the layer alone, as its own search arranged it, which needn't be the lowest way. What is added can squeeze the spectators into the rest of a small cell, which can cost more than on a wide face at this coverage. Only a metal atom that is added, bare or in a complex, may bond to spectators, and not if one of its ligands is their like. Any other bond to one counts as another species, and so as another step. Whether such a layer would form, or last at a process's temperature, isn't tested here. Each reactant and product is at its lowest found, in a cell of its own with the whole layer.", "the_layer_alone_in_rev-vdW-DF2": {"copies_by_their_bonds": {"C to 1 Rh (×5)": 3}}, "search": "The learned potential PET-MAD began 18 scans and 40 guesses with the bonds half made, tried tops in 64 further arrangements of the spectators, and refined the lowest. DFT tried 3 of its lowest paths, and a lower one may exist. Moves between sites, of the spectators too, are taken to be faster than the step.", "known_errors": ["Against 15 barriers of small molecules on Ru, Rh, Ir and NiAl, derived from measurements (three are those of functionals that match molecular beams, one of them RPBE), the mean absolute error was 0.41 eV (46% of the mean size) in rev-vdW-DF2, 0.50 (55%) in r²SCAN+rVV10, 0.35 (39%) in optB88-vdW and 0.16 (18%) in RPBE. On average rev-vdW-DF2 put the 7 from the gas 0.56 eV (77%) too low, the 5 splittings on the surface 0.29 eV (31%) too low and the 3 recombinations 0.28 eV (22%) too high. In rev-vdW-DF2, 29 differences between them of over 0.2 eV (0.87 on average) were 58% off, and 86% had the right sign. So rev-vdW-DF2 missed our pass mark (0.2 eV and 25%, with differences under 50% off and 85% right in sign). RPBE met it. Trends between faces are barely tested. No measured case had a halogen, a precursor or a large ligand, or was on Mo or a silicide.", "That check is of clean faces. Among spectators only two values were checked, water's binding among O on Ru and CO's barrier to burning among O on Rh (with 0.44 of a layer, against the measured 0.5), and the mean absolute error was 0.18 eV (20% of the mean size) in rev-vdW-DF2, 0.33 (37%) in r²SCAN+rVV10, 0.18 (21%) in optB88-vdW and 0.27 (30%) in RPBE. These are too few for a pass.", "A lower arrangement may exist. A fragment that is no step's reactant has seldom had such a start.", "Of 161 random states and tops on covered faces, a search twice as long from another seed found one lower by over 0.1 eV for 29 (18%), by 1.12 eV at most, and only a higher one for 25. It found one for 1 of the 2 that had none.", "In 14 random cases with no spin in the narrower cells, VASP's r²SCAN+rVV10 gave the saddles' heights over their two ends within 0.008 eV of this program's on average (1.0% of their mean size), and 0.04 eV at worst."], "outcome": "The top is a saddle that was converged on DFT's forces, with a negative curvature along its mode. DFT relaxations from its two sides gave the structures before and after it. Those could stop at 0.05 eV/Å, so either may be a shelf and no true minimum.", "top_above_the_reactants_eV": {"covered": {"rev-vdW-DF2": 0.86, "r²SCAN+rVV10": 0.93, "optB88-vdW": 0.88, "RPBE": 0.73, "range": "0.20 eV, 24% of their mean size (0.07 eV without RPBE)"}, "clean": {"rev-vdW-DF2": 1.03, "r²SCAN+rVV10": 1.04, "optB88-vdW": 1.04, "RPBE": 1.3}}, "top_above_the_free_molecule_eV": {"covered": {"rev-vdW-DF2": 0.23, "r²SCAN+rVV10": 0.1, "optB88-vdW": 0.17, "RPBE": 1.0, "range": "0.90 eV, 240% of their mean size (0.13 eV without RPBE)", "signs": "agree"}, "clean": {"rev-vdW-DF2": 0.29, "r²SCAN+rVV10": 0.11, "optB88-vdW": 0.27, "RPBE": 1.21}}, "top_above_the_products_eV": {"covered": {"rev-vdW-DF2": 0.66, "r²SCAN+rVV10": 0.7, "optB88-vdW": 0.61, "RPBE": 0.86, "range": "0.25 eV, 35% of their mean size (0.09 eV without RPBE)"}, "clean": {"rev-vdW-DF2": 0.84, "r²SCAN+rVV10": 0.92, "optB88-vdW": 0.81, "RPBE": 0.82}}, "reaction_energy_eV": {"covered": {"rev-vdW-DF2": 0.21, "r²SCAN+rVV10": 0.23, "optB88-vdW": 0.27, "RPBE": -0.13, "range": "0.40 eV, 190% of their mean size (0.06 eV without RPBE)", "signs": "differ, but only by RPBE's"}, "clean": {"rev-vdW-DF2": 0.19, "r²SCAN+rVV10": 0.12, "optB88-vdW": 0.23, "RPBE": 0.47}}, "rise_of_the_top_from_the_clean_face_eV": {"rev-vdW-DF2": -0.07, "r²SCAN+rVV10": -0.01, "optB88-vdW": -0.1, "RPBE": -0.2, "range": "0.19 eV, of values near zero (0.09 eV without RPBE)", "signs": "too near zero to tell"}, "rates": {"about": "By transition-state theory, at kT/h over the highest in free energy of the top and the two sides, with no tunnelling, diffusion or count of equivalent paths. Where two fragments meet, a constant is per site, and is to be multiplied by both coverages. The adsorbate's atoms vibrate harmonically on a rigid slab, with imaginary modes and those under 50 cm⁻¹ raised to that, which understates the entropy of what is loosely bound. They leave out the layer's own vibrations and the entropy of its arrangements.", "°C": [200, 300, 400], "forward": {"rev-vdW-DF2_zero_point_change_to_the_top_eV": -0.03, "rev-vdW-DF2_prefactor_over_the_top_at_300_°C_per_s": "1.6e+12", "log10_rate_constant_per_s": {"rev-vdW-DF2": [3.3, 4.9, 6.0], "r²SCAN+rVV10": [2.5, 4.2, 5.5], "optB88-vdW": [3.1, 4.7, 5.8], "RPBE": [4.7, 6.1, 7.0], "range": [2.2, 1.9, 1.5], "range_without_RPBE": [0.8, 0.7, 0.5]}}, "backward": {"rev-vdW-DF2_zero_point_change_to_the_top_eV": 0.01, "rev-vdW-DF2_prefactor_over_the_top_at_300_°C_per_s": "6.5e+12", "log10_rate_constant_per_s": {"rev-vdW-DF2": [5.7, 7.0, 7.9], "r²SCAN+rVV10": [5.3, 6.6, 7.5], "optB88-vdW": [6.2, 7.4, 8.2], "RPBE": [3.6, 5.2, 6.3], "range": [2.6, 2.2, 1.9], "range_without_RPBE": [0.9, 0.8, 0.7]}}, "from_the_gas": {"about": "Of an ideal gas that is trapped at every collision, and then either leaves or takes this step, on 15 sites a nm². It assumes a free way to where the path begins, which may be a ready hole in the layer, so the real chance may be orders of magnitude lower.", "collisions_per_site_and_s_at_10_Pa": [12000.0, 11000.0, 10000.0], "log10_chance_per_collision_if_the_way_in_is_free": {"rev-vdW-DF2": [-6.8, -6.4, -6.0], "r²SCAN+rVV10": [-5.5, -5.3, -5.1], "optB88-vdW": [-6.2, -5.9, -5.6], "RPBE": [-15.1, -13.2, -11.8], "range": [9.6, 7.9, 6.7], "range_without_RPBE": [1.3, 1.1, 0.9]}}}, "in_rev-vdW-DF2": {"apart": {"HCOOH*": "O to 1 Rh", "CHOH*": "C to 2 Rh", "O*": "O to 3 Rh"}, "along_the_path": {"before": {"eV_against_the_top_on_the_structures_mesh": -0.72, "parting_O1–C2_Å": 1.38, "bonded": "O to 2 Rh; C to 1 Rh"}, "top": {"eV_against_the_top_on_the_structures_mesh": 0.0, "parting_O1–C2_Å": 2.06, "bonded": "O to 2 Rh; C to 1 Rh"}, "after": {"eV_against_the_top_on_the_structures_mesh": -0.58, "parting_O1–C2_Å": 3.12, "bonded": "O to 3 Rh; C to 1 Rh"}}, "at_the_top": {"bonds_to_the_slab_Å": {"O1–Rh(s)": [2.01, 2.02], "C2–Rh(s)": [1.95]}, "own_bonds_Å": {"C2–H3": 1.1, "C2–O4": 1.33, "O4–H5": 1.0}, "bader_charge_e": -0.65, "bader_charges_e": {"O1": -0.78, "C2": 0.62, "H3": 0.06, "O4": -1.09, "H5": 0.53}, "work_function_eV": {"the_layer_alone": 3.77, "with_it": 3.94}, "wavenumbers_cm-1": "365i 96 125 249 289 355 466 533 600 909 1143 1198 1349 2986 3142", "to_the_nearest_spectators_Å": ["H5–H(l) 2.56", "O1–H(l) 2.57", "H3–H(l) 3.10"], "structure_Å": "O1 0.00 0.00 1.32; C2 1.72 -1.03 1.80; H3 2.05 -0.16 2.38; O4 1.31 -1.99 2.61; H5 1.06 -2.77 2.04; Rh(s) -0.51 -1.25 -0.18; Rh(s) 0.82 1.07 -0.18; Rh(s) 2.19 -1.27 -0.07; H(l) 2.57 -4.81 2.40; H(l) -2.39 -0.10 2.25; H(l) 4.19 2.09 2.33"}}, "notes": ["Some of the clean face's values are from a cell of another width.", "In RPBE the reactant lies above the free molecule at this structure, so barriers and rates from that state mean little there."], "doubts": ["The barrier to getting through the layer from the gas has no estimate here, and may be what limits this step.", "Some of these results are doubtful; see the notes after them."], "notes_on_the_results": {"doubts": ["In rev-vdW-DF2 1 of 5 starts of HCOOH* on the clean face didn't stay as they were. The lowest of those became COOH* + H*, 0.43 eV below the given state, which may be short-lived."]}, "run_times": ["a search for a fragment's layers with the learned potential PET-MAD (196 atoms): 5,414 s on 16 vCPUs (AMD EPYC).", "anneals by molecular dynamics, and relaxations with a learned potential, and not DFT (148 atoms): 151 s on one shared H100.", "relaxations with a learned potential, and not DFT (148 atoms): 2 s on one shared H100.", "rev-vdW-DF2 relaxation of a slab in our DFT code, 4 runs (148 atoms): 280 to 813 s each on 16 vCPUs (AMD EPYC).", "rev-vdW-DF2 single point on a slab in our DFT code, with a search for lower electronic states, 4 runs (148 to 153 atoms): 108 to 1,848 s each on 16 vCPUs (AMD EPYC, Intel Xeon).", "a search for a fragment's poses with the learned potential PET-MAD (105 atoms): 525 s on 16 vCPUs (AMD EPYC).", "a search for a step's saddles with the learned potential PET-MAD, 2 runs (105 to 153 atoms): 1,933 to 3,005 s each on 16 vCPUs (Intel Xeon).", "a search for a fragment's poses among spectators with the learned potential PET-MAD (153 atoms): 997 s on 16 vCPUs (Intel Xeon).", "rev-vdW-DF2 search for a saddle and its ends in our DFT code, with the learned potential PET-MAD choosing the steps (153 atoms): 1,527 s on 16 vCPUs (AMD EPYC).", "r²SCAN+rVV10 single point on a slab in our DFT code, with a search for lower electronic states, 2 runs (148 to 153 atoms): 562 to 646 s each on 16 vCPUs (AMD EPYC, Intel Xeon).", "optB88-vdW single point on a slab in our DFT code, with a search for lower electronic states, 2 runs (148 to 153 atoms): 107 to 185 s each on 16 vCPUs (AMD EPYC).", "RPBE single point on a slab in our DFT code, with a search for lower electronic states, 2 runs (148 to 153 atoms): 117 to 149 s each on 16 vCPUs (AMD EPYC).", "rev-vdW-DF2 force constants of an adsorbate by finite differences in our DFT code (153 atoms): 1,401 s on 16 vCPUs (AMD EPYC)."]}